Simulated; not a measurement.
{"formula": "Ta5Ru3", "space_group": "Cmmm", "property": "electric field gradients and quadrupole couplings", "method": {"name": "r²SCAN", "program": "dft", "known_error": "In our tests on 74 crystals, 83 quadrupole couplings of various elements lay typically 10% from the measured ones, and within 25% four times in five, though small ones can be far off."}, "notes": ["The gradients are for atoms at rest. Vzz is the tensor's principal value of largest size. A coupling is the size of eQVzz/h, for the isotope's tabulated quadrupole moment Q (Stone, IAEA, INDC(NDS)-0833, 2021). A site's number counts its element's sites in the structure's order.", "Spin–orbit coupling is left out, which can move the gradients at and beside Ta. In our tests it moved some heavy elements' by next to nothing, and Bi's in Bi₂Se₃ by over half."], "caution": "Some of these results are doubtful; see the notes after them.", "values": {"sites": {"Ta1": {"Vzz_1e21_V_per_m2": -3.32, "asymmetry": 0.08, "isotope": "181Ta", "quadrupole_coupling_size_MHz": 255, "highest_NQR_line_MHz": 54.6}, "Ta2": {"Vzz_1e21_V_per_m2": -3.7, "asymmetry": 0.12, "isotope": "181Ta", "quadrupole_coupling_size_MHz": 283, "highest_NQR_line_MHz": 60.7}, "Ta3": {"Vzz_1e21_V_per_m2": -4.42, "asymmetry": 0.82, "isotope": "181Ta", "quadrupole_coupling_size_MHz": 339, "highest_NQR_line_MHz": 67.4}, "Ru1": {"Vzz_1e21_V_per_m2": -8.75, "asymmetry": 0.02, "Vzz_axis": "along a", "isotope": "101Ru", "quadrupole_coupling_size_MHz": 97.3, "highest_NQR_line_MHz": 29.2}, "Ru2": {"Vzz_1e21_V_per_m2": 5.73, "asymmetry": 0.0, "Vzz_axis": "along a", "isotope": "101Ru", "quadrupole_coupling_size_MHz": 63.8, "highest_NQR_line_MHz": 19.1}}}, "structure": {"cell": {"a": 6.387, "b": 8.987, "c": 4.5}, "sites": [["Ta", "2a", 0, 0, 0], ["Ta", "4e", 0.25, 0.25, 0], ["Ta", "4h", 0.2508, 0, 0.5], ["Ru", "2b", 0.5, 0, 0], ["Ru", "4j", 0, 0.2552, 0.5]], "relaxed_in": "r²SCAN", "starting_structure": "a calculated one from the Alexandria database"}, "ground_state": {"method": "r²SCAN", "program": "dft", "energy_above_hull_meV_per_atom": 14, "magnetic_order": "none"}, "notes_on_the_results": {"notes": ["By Löwdin's projections, Ru1's d orbitals hold 7.28 electrons, and dxy + dx²−y² − (dxz + dyz)/2 − dz² is −0.06, with z along the axis of Vzz; Ru2's d orbitals hold 7.30 electrons, and dxy + dx²−y² − (dxz + dyz)/2 − dz² is +0.02, with z along the axis of Vzz. These counts move charge from anions to cations, so they compare only between sites with like neighbours, and to about 0.03 electron. A positive imbalance makes Vzz more positive, but uneven p orbitals, which aren't counted, often outweigh it.", "At Ta1, Ta2 and Ta3, a coarser mesh of k-points may change the gradient by up to a quarter, or by 0.04 × 10²¹ V/m² where it is small.", "Where the asymmetry is near 1, Vzz's sign and axis say little."]}, "run_times": {"this_property": ["r²SCAN single point with electric field gradients, 2 runs (8 atoms): 9 s (1,400 k-points) and 14 s (3,042 k-points) on 16 vCPUs (AMD EPYC).", "r²SCAN single point (8 atoms, 672 k-points): 20 s on 4 vCPUs (AMD EPYC).", "Together these used 7.5 vCPU-minutes."]}}